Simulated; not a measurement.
{"formula": "VCr2Ga", "space_group": "Ama2", "property": "Raman spectrum", "method": {"name": "harmonic modes at Γ, from force constants by displacements in r²SCAN", "program": "The DFT code, with our own scripts for the modes and their symmetries", "known_error": "In our tests on 8 metals, half of 23 measured Raman lines were met within 2.1%, but three were 13 to 15% off."}, "notes": ["The lines' areas aren't calculated.", "The magnetic order has less symmetry than the atoms, and the modes are averaged over its domains, so any splitting that it causes is left out.", "Scattering by magnons is left out.", "The k-points can move a metal's low modes far: in our tests a denser mesh raised one by half in one metal, and made a large imaginary one real in another.", "The remaining notes are on the crystal's structure and ground state.", "r²SCAN puts the magnetic metals Cr, Fe and Co too low in energy beside many of their compounds, so one that has been made can seem unstable, most of all where that element is among its competing phases.", "r²SCAN can give a metal moments that are too large, or that the real one lacks, and can choose the wrong order.", "r²SCAN's large moments on Cr made several metals' volumes over 5% too large in our tests."], "caution": "Some of these results are doubtful; see the notes after them.", "values": {"lines_allowed_by_symmetry": 21, "strongest_line_cm-1": null, "strongest_line_percent_of_area": null, "strongest_line_efficiency_1e-9_per_cm_per_sr": null, "total_efficiency_1e-9_per_cm_per_sr": null, "lines": [{"frequency_cm-1": 136, "symmetry": "A1", "kinetic_energy_and_motion": "Ga 61%, Cr 32%"}, {"frequency_cm-1": 137, "symmetry": "A2", "kinetic_energy_and_motion": "Ga 62%, V 22%, Cr 15%"}, {"frequency_cm-1": 147, "symmetry": "B2", "kinetic_energy_and_motion": "Ga 58%, Cr 31%"}, {"frequency_cm-1": 178, "symmetry": "B1", "kinetic_energy_and_motion": "Cr 95%"}, {"frequency_cm-1": 182, "symmetry": "B2", "kinetic_energy_and_motion": "Cr 57%, V 32%"}, {"frequency_cm-1": 184, "symmetry": "A1", "kinetic_energy_and_motion": "Cr 50%, V 43%"}, {"frequency_cm-1": 185, "symmetry": "B1", "kinetic_energy_and_motion": "Cr 47%, V 46%"}, {"frequency_cm-1": 192, "symmetry": "A2", "kinetic_energy_and_motion": "Cr 99%"}, {"frequency_cm-1": 207, "symmetry": "B1", "kinetic_energy_and_motion": "Cr 98%"}, {"frequency_cm-1": 212, "symmetry": "A1", "kinetic_energy_and_motion": "Cr 65%, V 32%"}, {"frequency_cm-1": 212, "symmetry": "B2", "kinetic_energy_and_motion": "Cr 63%, V 25%"}, {"frequency_cm-1": 218, "symmetry": "A2", "kinetic_energy_and_motion": "Cr 74%, V 25%"}, {"frequency_cm-1": 229, "symmetry": "B2", "kinetic_energy_and_motion": "Ga 48%, Cr 30%, V 22%"}, {"frequency_cm-1": 229, "symmetry": "B1", "kinetic_energy_and_motion": "Ga 59%, V 28%"}, {"frequency_cm-1": 235, "symmetry": "A1", "kinetic_energy_and_motion": "Ga 60%, Cr 38%"}, {"frequency_cm-1": 248, "symmetry": "B2", "kinetic_energy_and_motion": "Cr 63%, V 37%"}, {"frequency_cm-1": 257, "symmetry": "A1", "kinetic_energy_and_motion": "V 43%, Ga 38%, Cr 19%"}, {"frequency_cm-1": 258, "symmetry": "A2", "kinetic_energy_and_motion": "V 52%, Ga 35%"}, {"frequency_cm-1": 261, "symmetry": "B2", "kinetic_energy_and_motion": "Cr 35%, Ga 35%, V 30%"}, {"frequency_cm-1": 266, "symmetry": "A1", "kinetic_energy_and_motion": "V 50%, Cr 49%"}, {"frequency_cm-1": 267, "symmetry": "B2", "kinetic_energy_and_motion": "Cr 75%, V 21%"}], "optical_modes_by_where_symmetry_allows_them": {"Raman": "4A2", "Raman and infrared": "6A1 + 4B1 + 7B2"}}, "structure": {"cell": {"a": 4.832, "b": 6.831, "c": 6.81}, "sites": [["V", "4b", 0.25, 0.1248, 0], ["Cr", "4a", 0, 0, 0.3772], ["Cr", "4b", 0.25, 0.3699, 0.2592], ["Ga", "4b", 0.25, 0.2459, 0.6293]], "relaxed_in": "r²SCAN", "starting_structure": "a calculated one from the Open Quantum Materials Database"}, "ground_state": {"method": "r²SCAN", "program": "dft", "energy_above_hull_meV_per_atom": 59, "magnetic_order": "ferrimagnetic", "kind_of_order_is_decided_in_this_method": false}, "notes_on_the_results": {"notes": ["In r²SCAN the crystal has no gap, so any laser would be in resonance.", "A separate calculation of its harmonic spectrum, by frozen waves, found no imaginary mode at its own wavevectors.", "The remaining notes are on the crystal's structure and ground state.", "Another structure of this formula, one built by analogy with a form of Mn₂VGa, in space group Fm-3m, lies 43 meV per atom below the crystal.", "The magnetic order is undecided, since the lowest states are too close to rank with confidence.", "In its magnetic order, a distortion strains the crystal by up to 0.6% and shifts atoms by up to 0.06 Å, which is averaged out in the structure that is given."]}, "run_times": {"this_property": ["r²SCAN finite-difference Γ-point phonons with their ground state (8 atoms, 768 k-points, spin-polarised): 36 min on 16 vCPUs (Intel Xeon)."]}}